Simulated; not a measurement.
{"subject": "Diffusion of Al in place of Hf, with one Hf vacancy, at charge -5, along the (120) twin boundary of HfO2 (monoclinic)", "series": ["Vacancies, alone or with a guest, diffusing along the (120) twin boundary of HfO2 (monoclinic), in which the moving element or its charge changes", "Diffusion of Al in place of Hf, with one Hf vacancy, at charge -5, along grain boundaries of HfO2 (monoclinic), in which the boundary changes"], "method": "Plane-wave PAW r²SCAN, at a cutoff of 540 eV, with no spin–orbit coupling, zero-point energy, tunnelling or entropy. The periodic cell has 312 sites and one defect, 10.6 Å from its images. Its size is fixed, as are the atoms at its second boundary, 16.2 Å away on one side and 13.8 Å on the other side. The perfect crystal's cell has 240 sites, and meshes that are about as dense. A learned potential proposed the defect's forms and the hops between them, some of several atoms at once, within about 4.5 Å of the boundary. An optimiser of ours then relaxed on r²SCAN's forces the forms that might be lowest, and the forms and saddles of the lowest routes, aiming at 0.03 eV/Å, on 2 k-points and with a Gaussian smearing of 0.01 eV. Those runs had no spin. Hops in which atoms pass from site to site in a ring round the cell were left out. Each relaxed hop was traced from end to end, in steps that move no atom by more than about 0.7 Å, so a short one may have no points but its ends and its top. No frequencies were calculated. Each energy is a single point on 2 k-points, with a search for lower electronic states, extrapolated from a smearing of 0.01 eV. In the hybrids that search is the program's lighter one. The other methods are such single points on r²SCAN's deciding structures, on 2 k-points, scaled to their own volume of HfO2: HSE06 (510 eV, lengths × 1), DD-PBE0 (510 eV, lengths × 1.001) and PBEsol (510 eV, lengths × 0.9974). Lengths, charges and moments are r²SCAN's. DD-PBE0 is a dielectric-dependent hybrid, whose share of exact exchange, 0.22, is one over r²SCAN's electronic permittivity of the host. The cell's charge is fixed, on a uniform background, with no correction for its images. Levels are means over the k-points, counted from the perfect crystal's valence edge. One with little share near the defect is the host's. The cell's charge bends the bands, and so shifts them by tenths of an eV or more. A route is a chain of hops that carries Al on without end, at least partly along the named direction, and its migration barrier is its highest point over that defect's lowest form. A guest and its vacancy or extra atom travel together, within about half the cell's width, so routes on which they part are left out. The perfect crystal's search was also given the hops of a route that a separate search of ours had found. Of the host's atoms only Hf was sent from site to site, so forms and routes with antisites weren't sought, though any that turned up count. They could raise or lower the barrier. Each migration barrier counts from the lowest state in its own cell, so where the boundary binds the mover it can have a higher one than the crystal and still carry more.", "known_errors": "In random cases with a gap, a second search, twice as hard and on another potential, changed the easiest direction's value by 0.14 eV on average (10% of the mean value), and by over 0.1 eV in 2 of 12, and the other direction's by 0.05 eV on average (3% of the mean value), and by over 0.1 eV in 1 of 10. In tests, mostly of metals' grain boundaries, a new search in a cell of about twice the area changed the easiest direction's value by 0.15 eV on average (8% of the mean value), and by over 0.1 eV in 7 of 12, and the other direction's by 0.13 eV on average (6% of the mean value), and by over 0.1 eV in 3 of 11. One ordered boundary or interface at 0 K isn't a real one, which is more disordered and has many routes.", "lab_check": "This sort missed its lab check, of migration barriers in oxides. The mean error of r²SCAN was 2.69 eV for 6 measured activation energies, none in HfO₂ (75% of their size, with all of ours too low). Differences between movers in one oxide were off by 2.33 eV, or 166% of their measured size. A measured one can include the cost of forming the defect, which a migration barrier doesn't.", "clean_boundary": {"method": "r²SCAN", "crystal": "monoclinic", "disorientation_deg": 54.37, "energy_J_m2": 1.531, "excess_volume_A": 0.02, "work_of_separation_J_m2": 1.97, "roomiest_hole_radius_A": 2.23, "roomiest_hole_radius_in_the_bulk_A": 2.03, "repeat_in_coincidence_cells": 1, "found_by": "A search of 2,452 trials on interatomic potentials, ranked by the learned PET-MAD, varied the grains' slide, the boundary's number of atoms and its repeat, at the crystal's composition. r²SCAN relaxed the lowest candidates, and this is the lowest of those that ended soundly, or the simplest that ties with it."}, "gap_of_the_perfect_crystal_eV": {"r²SCAN": 4.59, "HSE06": 5.68, "DD-PBE0": 6.15, "PBEsol": 4.0}, "in_the_perfect_crystal": [{"defect": "Al in place of Hf, with one Hf vacancy", "searched": {"PET-MAD": {"starts": 73, "forms": 76, "paths": 126}, "r²SCAN": {"forms": 33, "paths": 18, "further_tops_looked_at": 3}}, "forms": [{"form": "A", "Al": {"neighbours_A": {"O": [1.81, 1.86, 1.86, 1.88, 1.94]}, "next_atom_beyond_those_A": 2.97, "Voronoi_volume_A3": 8.4, "from_the_nearest_Hf_site_A": 1.86, "Bader_charge_e": 2.59}, "emptiest_Hf_site_before_it_was_emptied": {"neighbours_A": {"O": [2.04, 2.05, 2.14, 2.14, 2.16, 2.24, 2.25]}, "next_atom_beyond_those_A": 3.31, "Voronoi_volume_A3": 9.2}, "nearest_atom_to_that_site_now_A": 2.14, "Al_to_that_A": 2.73, "levels": {"r²SCAN": {"highest_filled": {"eV": 0.14, "share_near_the_defect": 0.41}, "lowest_empty": {"eV": 4.65, "share_near_the_defect": 0.02}}, "HSE06": {"highest_filled": {"eV": 0.14, "share_near_the_defect": 0.39}, "lowest_empty": {"eV": 5.75, "share_near_the_defect": 0.02}}}, "over_the_lowest_form_eV": {"r²SCAN": 0.0}}, {"form": "B", "Al": {"neighbours_A": {"O": [1.68, 1.69, 1.8, 1.89]}, "next_atom_beyond_those_A": 2.89, "Voronoi_volume_A3": 9.5, "from_the_nearest_Hf_site_A": 1.84, "Bader_charge_e": 2.58}, "emptiest_Hf_site_before_it_was_emptied": {"neighbours_A": {"O": [2.04, 2.05, 2.14, 2.14, 2.16, 2.24, 2.25]}, "next_atom_beyond_those_A": 3.31, "Voronoi_volume_A3": 9.2}, "nearest_atom_to_that_site_now_A": 1.88, "Al_to_that_A": 1.88, "levels": {"r²SCAN": {"highest_filled": {"eV": 0.29, "share_near_the_defect": 0.62}, "lowest_empty": {"eV": 4.64, "share_near_the_defect": 0.01}}}, "over_the_lowest_form_eV": {"r²SCAN": 0.08}}, {"form": "C", "Al": {"neighbours_A": {"O": [1.77, 1.84, 1.94, 2.0, 2.1, 2.24]}, "next_atom_beyond_those_A": 2.99, "Voronoi_volume_A3": 7.9, "from_the_nearest_Hf_site_A": 0.34, "Bader_charge_e": 2.59}, "emptiest_Hf_site_before_it_was_emptied": {"neighbours_A": {"O": [2.04, 2.05, 2.14, 2.14, 2.16, 2.24, 2.25]}, "next_atom_beyond_those_A": 3.31, "Voronoi_volume_A3": 9.2}, "nearest_atom_to_that_site_now_A": 2.14, "Al_to_that_A": 3.99, "levels": {"r²SCAN": {"highest_filled": {"eV": 0.86, "share_near_the_defect": 0.89}, "lowest_empty": {"eV": 4.63, "share_near_the_defect": 0.01}}}, "over_the_lowest_form_eV": {"r²SCAN": 0.23}}, {"form": "D", "Al": {"neighbours_A": {"O": [1.76, 1.87, 1.89, 1.91, 2.25]}, "next_atom_beyond_those_A": 2.72, "Voronoi_volume_A3": 8.5, "from_the_nearest_Hf_site_A": 0.53, "Bader_charge_e": 2.59}, "emptiest_Hf_site_before_it_was_emptied": {"neighbours_A": {"O": [2.04, 2.05, 2.14, 2.14, 2.16, 2.24, 2.25]}, "next_atom_beyond_those_A": 3.31, "Voronoi_volume_A3": 9.2}, "nearest_atom_to_that_site_now_A": 2.11, "Al_to_that_A": 2.99, "levels": {"r²SCAN": {"highest_filled": {"eV": 0.42, "share_near_the_defect": 0.77}, "lowest_empty": {"eV": 4.64, "share_near_the_defect": 0.01}}}, "over_the_lowest_form_eV": {"r²SCAN": 0.57}}, {"form": "E", "Al": {"neighbours_A": {"O": [1.76, 1.91, 1.93, 1.94, 1.97]}, "next_atom_beyond_those_A": 3.01, "Voronoi_volume_A3": 8.8, "from_the_nearest_Hf_site_A": 1.28, "Bader_charge_e": 2.59}, "emptiest_Hf_site_before_it_was_emptied": {"neighbours_A": {"O": [2.04, 2.05, 2.14, 2.14, 2.16, 2.24, 2.25]}, "next_atom_beyond_those_A": 3.31, "Voronoi_volume_A3": 9.2}, "nearest_atom_to_that_site_now_A": 2.16, "Al_to_that_A": 2.51, "levels": {"r²SCAN": {"highest_filled": {"eV": 0.49, "share_near_the_defect": 0.74}, "lowest_empty": {"eV": 4.63, "share_near_the_defect": 0.01}}}, "over_the_lowest_form_eV": {"r²SCAN": 0.57}}, {"form": "F", "Al": {"neighbours_A": {"O": [1.79, 1.89, 1.89, 2.04, 2.13]}, "next_atom_beyond_those_A": 2.54, "Voronoi_volume_A3": 8.6, "from_the_nearest_Hf_site_A": 0.29, "Bader_charge_e": 2.59}, "emptiest_Hf_site_before_it_was_emptied": {"neighbours_A": {"O": [2.04, 2.05, 2.14, 2.14, 2.16, 2.24, 2.25]}, "next_atom_beyond_those_A": 3.31, "Voronoi_volume_A3": 9.2}, "nearest_atom_to_that_site_now_A": 2.12, "Al_to_that_A": 3.38, "levels": {"r²SCAN": {"highest_filled": {"eV": 0.55, "share_near_the_defect": 0.87}, "lowest_empty": {"eV": 4.64, "share_near_the_defect": 0.01}}}, "over_the_lowest_form_eV": {"r²SCAN": 0.88}}], "main_hops": [{"hop": 1, "between_forms": ["E", "D"], "atoms_that_move_A": [["Al", 2.12]], "Al_at_the_top": {"neighbours_A": {"O": [1.67, 1.73, 1.74]}, "next_atom_beyond_those_A": 2.75, "Voronoi_volume_A3": 10.8, "Bader_charge_e": 2.55}, "levels": {"r²SCAN": {"highest_filled": {"eV": 0.27, "share_near_the_defect": 0.37}, "lowest_empty": {"eV": 4.64, "share_near_the_defect": 0.01}}}, "top_over_its_two_ends_eV": {"r²SCAN": [0.8, 0.8]}, "top_over_the_lowest_form_eV": {"r²SCAN": 1.37}}, {"hop": 2, "between_forms": ["F", "C"], "atoms_that_move_A": [["Hf", 2.62]], "Hf_at_the_top": {"neighbours_A": {"O": [1.88, 1.93, 2.02]}, "next_atom_beyond_those_A": 2.37, "Voronoi_volume_A3": 11.6, "Bader_charge_e": 2.67}, "levels": {"r²SCAN": {"highest_filled": {"eV": 0.69, "share_near_the_defect": 0.83}, "lowest_empty": {"eV": 4.64, "share_near_the_defect": 0.02}}, "HSE06": {"highest_filled": {"eV": 0.71, "share_near_the_defect": 0.83}, "lowest_empty": {"eV": 5.74, "share_near_the_defect": 0.02}}}, "top_over_its_two_ends_eV": {"r²SCAN": [1.25, 1.9]}, "top_over_the_lowest_form_eV": {"r²SCAN": 2.13}}], "lowest_route_in_any_direction": {"hops_in_a_repeat": 12, "repeat_A": 5.29, "highest_hop": 2, "migration_barrier_eV": {"r²SCAN": 2.13, "HSE06": 2.24, "DD-PBE0": 2.21, "PBEsol": 2.1}}}], "at_the_boundary": [{"defect": "Al in place of Hf, with one Hf vacancy", "searched": {"PET-MAD": {"starts": 292, "forms": 366, "paths": 263}, "r²SCAN": {"forms": 58, "paths": 10, "further_tops_looked_at": 22}}, "forms": [{"form": "A", "Al": {"height_A": 0.19, "neighbours_A": {"O": [1.75, 1.77, 1.84, 1.9, 1.92]}, "next_atom_beyond_those_A": 2.98, "Voronoi_volume_A3": 8.0, "from_the_nearest_Hf_site_A": 0.49, "Bader_charge_e": 2.58}, "emptiest_Hf_site_before_it_was_emptied": {"height_A": 0.22, "neighbours_A": {"O": [1.96, 2.02, 2.08, 2.1, 2.12, 2.21, 2.56]}, "next_atom_beyond_those_A": 3.18, "Voronoi_volume_A3": 9.3}, "nearest_atom_to_that_site_now_A": 1.66, "Al_to_that_A": 5.05, "host_atoms_well_off_their_sites": 2, "levels": {"r²SCAN": {"highest_filled": {"eV": 0.76, "share_near_the_defect": 0.75}, "lowest_empty": {"eV": 4.09, "share_near_the_defect": 0.0}}, "HSE06": {"highest_filled": {"eV": 0.83, "share_near_the_defect": 0.76}, "lowest_empty": {"eV": 5.15, "share_near_the_defect": 0.0}}}, "over_the_lowest_form_eV": {"r²SCAN": 0.0}}, {"form": "B", "Al": {"height_A": 0.27, "neighbours_A": {"O": [1.74, 1.77, 1.84, 1.9, 1.92]}, "next_atom_beyond_those_A": 2.97, "Voronoi_volume_A3": 8.0, "from_the_nearest_Hf_site_A": 0.51, "Bader_charge_e": 2.58}, "emptiest_Hf_site_before_it_was_emptied": {"height_A": 0.16, "neighbours_A": {"O": [1.97, 2.02, 2.08, 2.11, 2.13, 2.22, 2.51]}, "next_atom_beyond_those_A": 3.17, "Voronoi_volume_A3": 9.2}, "nearest_atom_to_that_site_now_A": 1.67, "Al_to_that_A": 5.03, "host_atoms_well_off_their_sites": 2, "levels": {"r²SCAN": {"highest_filled": {"eV": 0.76, "share_near_the_defect": 0.75}, "lowest_empty": {"eV": 4.09, "share_near_the_defect": 0.0}}}, "over_the_lowest_form_eV": {"r²SCAN": 0.09}}], "main_hops": [], "lowest_route_along_[001]": "None was finished.", "lowest_route_along_the_normal_to_[001]": "None was finished."}], "no_result": "These searches give no migration barrier along the boundary.", "run_times": ["search for forms and paths on the learned potential PET-MAD, 2 runs (239 to 311 atoms): 2 to 13,060 s each on 16 vCPUs (AMD EPYC 9755, Intel Xeon).", "r²SCAN relaxations of forms, paths and saddles in the DFT code, 87 runs (239 to 311 atoms): 9 to 538 s each on one H100.", "search for forms and paths on the learned potential PET-MAD, 20 runs (239 to 311 atoms): 2 to 17,161 s each on 8 vCPUs (AMD EPYC, AMD EPYC 9755, Intel Xeon).", "r²SCAN single point, with a search for lower electronic states, in the DFT code, 12 runs (239 to 312 atoms): 27 to 54 s each on one H100.", "HSE06 stresses of the perfect crystal, for its lattice, in the DFT code (12 atoms): 42 s on 16 vCPUs (AMD EPYC).", "HSE06 single point, with a search for lower electronic states, in the DFT code, 4 runs (239 to 312 atoms): 86 to 147 s each on one H100.", "r²SCAN electronic permittivity of the perfect crystal (12 atoms): 29 s on 16 vCPUs (AMD EPYC).", "DD-PBE0 stresses of the perfect crystal, for its lattice, in the DFT code (12 atoms): 34 s on 16 vCPUs (AMD EPYC).", "DD-PBE0 single point, with a search for lower electronic states, in the DFT code, 4 runs (239 to 312 atoms): 98 to 177 s each on one H100.", "PBEsol stresses of the perfect crystal, for its lattice, in the DFT code (12 atoms): 10 s on 16 vCPUs (AMD EPYC).", "PBEsol single point, with a search for lower electronic states, in the DFT code, 4 runs (239 to 312 atoms): 16 to 29 s each on one H100.", "r²SCAN band edges of the perfect crystal (12 atoms): 5 s on 16 vCPUs (AMD EPYC).", "HSE06 band edges of the perfect crystal (12 atoms): 14 s on 16 vCPUs (AMD EPYC).", "DD-PBE0 band edges of the perfect crystal (12 atoms): 16 s on 16 vCPUs (AMD EPYC).", "PBEsol band edges of the perfect crystal (12 atoms): 4 s on 16 vCPUs (AMD EPYC).", "r²SCAN relaxations of forms, paths and saddles in the DFT code, 42 runs (239 atoms): 134 to 3,706 s each on 16 vCPUs (AMD EPYC 9755, Intel Xeon 6975P-C, Intel Xeon Platinum 8488C).", "HSE06 single point, with a search for lower electronic states, in the DFT code (240 atoms): 86 s on one H200.", "DD-PBE0 single point, with a search for lower electronic states, in the DFT code (240 atoms): 99 s on one H200.", "PBEsol single point, with a search for lower electronic states, in the DFT code (240 atoms): 21 s on one H200."]}